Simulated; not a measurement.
{"formula": "Nb2V4Si3C3", "space_group": "C2/c", "property": "plasma frequency and Fermi velocity", "method": {"name": "r²SCAN", "program": "The DFT code and BoltzTraP2 26.3.1", "known_error": "In our tests on 28 metals, its plasma frequencies missed the measured ones by 13% in the median and were mostly too high, most of all in the magnets Fe and FeSn, at 1.7 and 2.6 times the measured."}, "notes": ["BoltzTraP2 interpolated the bands from 1469 irreducible k-points. The sums over the Fermi surface are at 300 K, without spin–orbit coupling. The plasma frequency is Drude's, unscreened. All electrons are taken to have one mean free path λ, which isn't calculated. Correlations that make electrons heavier are left out."], "structure": {"cell": {"a": 9.01, "b": 5.204, "c": 12.623, "beta": 103.83}, "sites": [["Nb", "8f", 0.0463, 0.0819, 0.8927], ["V", "8f", 0.1124, 0.4137, 0.0869], ["V", "8f", 0.2224, 0.4182, 0.413], ["Si", "4e", 0, 0.5216, 0.25], ["Si", "8f", 0.1968, 0.1128, 0.2497], ["C", "4c", 0.25, 0.25, 0], ["C", "8f", 0.0846, 0.2538, 0.5]], "relaxed_in": "r²SCAN", "starting_structure": "a calculated one from the Open Quantum Materials Database"}, "values": {"plasma_frequency_eV": 3.1, "rms_fermi_velocity_1e5_m_per_s": 2.79, "resistivity_times_mean_free_path_1e-16_ohm_m2": 15.6, "lowest_plasma_frequency_eV": 2.21, "highest_plasma_frequency_eV": 3.46, "resistivity_times_mean_free_path_along_best_axis_1e-16_ohm_m2": 12.6, "resistivity_times_mean_free_path_along_worst_axis_1e-16_ohm_m2": 26.2}, "ground_state": {"method": "r²SCAN", "program": "dft", "energy_above_hull_meV_per_atom": 57, "magnetic_order": "none"}, "notes_on_the_results": {"notes": ["The plasma frequency is 3.46 eV at 4° from a, 3.45 along b and 2.21 at 4° from the normal to the ab plane, with a root mean square of 3.10. On their own k-mesh, these sums have 0.56 states per eV and atom at the Fermi level.", "The resistivity times λ is 12.6 × 10⁻¹⁶ Ω m² along b, 13.3 at 4° from a and 26.2 at 4° from the normal to the ab plane, with a harmonic mean of 15.6."]}, "run_times": {"this_property": ["r²SCAN single point with band energies, 8 runs (24 atoms, 160 k-points): from 13 s (bands at 80 k-points) to 1.8 min (bands at 735 k-points) on 16 vCPUs, summing to 6.1 min.", "BoltzTraP2, band interpolation and Boltzmann transport, 4 runs (24 atoms, 13 bands): from 5 s (80 irreducible k-points) to 17 s (1,469 irreducible k-points) on 4 vCPUs, summing to 35 s.", "Together these used 1.7 vCPU-hours."]}}